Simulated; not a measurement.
{"formula": "CsPdCr2O8", "space_group": "P-3", "property": "relaxed structure and formation energy", "method": {"name": "r²SCAN", "program": "dft", "known_error": "On oxides and halides in our tests, it missed measured formation enthalpies by 0.07 eV per atom and volumes by 1% on average. Its competing phases and elements may have used any of our builds. Put on one zero, their energies agreed within 0.13 meV per atom in nine of ten, but about one magnetic run in fifty ended in another state."}, "notes": ["A learned potential took the relaxation's first steps, and DFT finished it. No distortion of lower symmetry was looked for, except any that an order of spins or orbitals brings, so the crystal may be unstable against one.", "The hull is built from a list of measured and predicted phases of these elements, in the same method. Most of those were relaxed by a learned potential and then loosely by DFT, which in a few left the potential's cell as it was.", "In our tests the cohesive energies of 22 transition metals missed by 0.4 eV per atom on average, and a compound carries its elements' errors in proportion.", "A label such as O1 counts that element's sites, in the structure's order.", "Our list of phases has no other structure of this formula, so none was compared.", "Its gap is called direct or indirect in the zone of the magnetic cell, which is twice as large as the crystal's primitive cell and folds its bands.", "r²SCAN can choose the wrong magnetic order, or give one to a crystal that really has none."], "caution": "Some of these results are doubtful; see the notes after them.", "structure": {"cell": {"a": 5.157, "c": 8.524}, "sites": [["Cs", "1a", 0, 0, 0], ["Pd", "1b", 0, 0, 0.5], ["Cr", "2d", "1/3", "2/3", 0.2983], ["O", "2d", "1/3", "2/3", 0.11], ["O", "6g", 0.0498, 0.3401, 0.3571]], "relaxed_in": "r²SCAN", "before_relaxation": {"source": "a calculated one from the Alexandria database", "space_group": "P-3", "cell": {"a": 5.221, "c": 8.814}, "sites": [["Cs", "1a", 0, 0, 0], ["Pd", "1b", 0, 0, 0.5], ["Cr", "2d", "1/3", "2/3", 0.303], ["O", "2d", "1/3", "2/3", 0.1174], ["O", "6g", 0.0492, 0.3391, 0.362]]}}, "values": {"formation_energy_eV_per_atom": -1.602, "energy_above_hull_meV_per_atom": 18, "cohesive_energy_eV_per_atom": 4.48, "band_gap_eV": 0.61, "gap_is_direct": false, "least_direct_gap_eV": 0.68, "density_g_per_cm3": 3.99, "volume_Å3_per_atom": 16.36, "magnetic_order": "antiferromagnetic", "kind_of_order_is_decided_in_this_method": true, "net_moment_μB_per_formula_unit": 0.0, "dimensions_of_bonding": 3, "is_polar": false, "nearest_neighbours_Å": {"Cr–O": 1.61, "Pd–O": 2.04, "Cs–O": 3.12}, "neighbours": {"Cs": "12 O (6 at 3.12 and 6 at 3.46 Å)", "Pd": "6 O at 2.04 Å [PdO₆ octahedron]", "Cr": "4 O (1 at 1.61 and 3 at 1.66 Å) [CrO₄ tetrahedron]", "O1": "1 Cr at 1.61 Å and 3 Cs at 3.12 Å", "O2": "1 Cr at 1.66 Å, 1 Pd at 2.04 Å (Cr–O–Pd 136°) and 1 Cs at 3.46 Å"}, "shortest_distances_of_other_pairs_Å": {"Pd–Cr": 3.44, "Cs–Cr": 3.92}, "lowest_mixture_of_other_formulas": [{"formula": "CsCr3O8", "space_group": "C2/m", "share_of_atoms": 0.5, "formation_energy_eV_per_atom": -2.076, "structure_is_by_analogy": true}, {"formula": "PdO2", "space_group": "Pnnm", "share_of_atoms": 0.25, "formation_energy_eV_per_atom": -0.449, "structure_is_by_analogy": true}, {"formula": "Cs2Cr2O7", "space_group": "C2/c", "share_of_atoms": 0.229, "formation_energy_eV_per_atom": -2.046, "structure_is_by_analogy": true}, {"formula": "O2", "space_group": "C2/m", "share_of_atoms": 0.021, "formation_energy_eV_per_atom": -0.028, "structure_is_from": "the Materials Project"}], "energy_above_that_mixture_meV_per_atom": 18}, "notes_on_the_results": {"notes": ["Through its 6 O, Pd shares corners with 6 Cr. Through its 4 O, Cr shares corners with 3 Pd. That count leaves out Cs.", "The formation energy is relative to bcc Cs, fcc Pd (ferromagnetic in r²SCAN, unlike the real metal; the moments lower that metal by about 10 meV per Pd atom), antiferromagnetic bcc Cr and O₂ molecules.", "The CsCr₃O₈ in the mixture lies 7 meV per atom below a measured form, which is in space group Pnma (COD 1542252).", "A distortion to a lower symmetry strains the crystal by up to 2.1% and shifts atoms by up to 0.08 Å, which is averaged out in the structure that is given. Before that averaging, Pd has 6 O (2 at 1.98, 2 at 1.99 and 2 at 2.16 Å).", "Without a U, the gap in r²SCAN of a compound with moments on an open d shell can be several times too narrow."]}, "run_times": {"relaxation_and_ground_state": ["The learned potential PET-OMat, first guess at the structure, which DFT may not use (12 atoms): 7 s on 4 vCPUs (AMD EPYC).", "r²SCAN single point, 8 runs (12 atoms): from 10 s (150 k-points, light settings) to 21 s (150 k-points, spin-polarised, light settings) on 4 vCPUs (Intel Xeon), summing to 1.9 min.", "r²SCAN single point, 31 runs (spin-polarised): from 5 s (12 atoms, 80 k-points, light settings) to 42 s (48 atoms, 48 k-points, light settings) on 16 vCPUs, summing to 7.1 min.", "r²SCAN relaxation, 2 runs (12 atoms, spin-polarised): 26 s (245 k-points, 7 steps) and 1.7 min (210 k-points, 11 steps) on 16 vCPUs (Intel Xeon).", "r²SCAN single point with band energies, 3 runs (24 atoms, 90 k-points, spin-polarised): from 16 s (bands at 15 k-points) to 61 s (bands at 37 k-points) on 16 vCPUs (Intel Xeon), summing to 2.1 min.", "Together these used 3.1 vCPU-hours."]}}